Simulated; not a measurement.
{"formula": "LaMg2In", "space_group": "F-43m", "property": "optical response and colour of a metal", "method": {"name": "r²SCAN", "program": "dft", "known_error": "In our tests on 21 metals, its reflectance near 633 nm missed the measured one by 4 percentage points in the median, but by 19 to 28 in copper, TiN and AuAl₂, and in an earlier test by 38 in VN."}, "notes": ["The spectrum is that of independent particles, without local fields or spin–orbit coupling. The free electrons' damping isn't calculated, but taken as 0.1 eV. The transitions between bands are smeared by 0.1 eV, and their lifetimes, which would smooth peaks and dips, are left out.", "A reflectance is a flat surface's at normal incidence, and the colour is that of its mirror reflection in daylight. They and ε are means over polarisations. The film is free-standing and has that mean ε, and the sunlight is AM1.5G. The sphere is far smaller than the wavelength, and a value for a range is a mean over photon energy.", "r²SCAN misplaces the f levels of La, so the transitions from or to them are unreliable.", "The lowest plasmon is taken as the first energy at which ε₁ rises through zero with an ε₂ under 2, or under 5 if that zero is sharp. The strongest peak of energy loss can lie far higher. Over 8 eV ε₁ often grazes zero, so the plasmon can be many eV wide, and another zero could have counted. Its energy hasn't been tested against measurement."], "structure": {"cell": {"a": 7.486}, "sites": [["La", "4a", 0, 0, 0], ["Mg", "4b", 0.5, 0.5, 0.5], ["Mg", "4c", 0.25, 0.25, 0.25], ["In", "4d", 0.75, 0.75, 0.75]], "relaxed_in": "r²SCAN", "starting_structure": "a calculated one from the Alexandria database"}, "values": {"unscreened_plasma_energy_of_free_electrons_eV": 3.39, "lowest_plasmon_eV": 11.22, "interband_onset_eV": null, "reflectance_percent": {"450 nm": 69, "550 nm": 64, "633 nm": 60, "650 nm": 59}, "permittivity_at_633_nm": {"ε1": 1.1, "ε2": 31}, "interband_ε2": {"0.5 eV": 70, "0.75 eV": 79, "1 eV": 31, "1.25 eV": 15, "1.5 eV": 12, "2 eV": 30, "3 eV": 11, "5 eV": 4.7}, "colour_CIELAB": {"L*": 84, "a*": -1, "b*": -4, "C*": 4}, "sunlight_absorbed_by_an_opaque_piece_percent": 37, "daylight_through_a_10_nm_film_percent": 15, "absorption_of_a_small_sphere_in_water_um2_per_um3": {"400 to 700 nm": 12, "700 to 1350 nm": 6.3}, "mean_interband_ε2_from_800_to_2500_nm": 40}, "ground_state": {"method": "r²SCAN", "program": "dft", "energy_above_hull_meV_per_atom": 82, "magnetic_order": "none"}, "notes_on_the_results": {"notes": ["The mean ε₁ first rises through zero at 0.56 eV, but with an ε₂ of 79 that is too damped to count as a plasmon. The lowest zero that is sharp, or has little loss, is the plasmon at 11.22 eV.", "Up to 8 eV, the mean ε₂ of the transitions between bands has local peaks of 30 at 2.0 eV and 8.6 at 4.4 eV. It is already over 1 at 0.3 eV, the lowest energy that is looked at, so no onset is given. A clear window, in which it stays under 1 just above the plasmon, is looked for only where the plasmon lies under 5 eV.", "Between 0.5 and 5 eV, a small sphere of it in water absorbs with its most prominent peak at 3.80 eV, where its cross-section for each volume is 81 μm² per μm³ and ε is −3.9 + 5.0i. By 5 eV that cross-section has risen further, to 110. The sphere's plasmon needs ε₁ near −3.5 and a small ε₂."]}, "run_times": {"this_property": ["r²SCAN single point with independent-particle optics (4 atoms, 8×8×8 k-mesh, 66 bands, k·p interpolation between the k-points): 23 s on 4 vCPUs (AMD EPYC)."]}}